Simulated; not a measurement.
{"step": "SiCl* + H* → HCl* + Si*", "face": "MnP-type RhSi(011)", "about": "Part of a network of reactions for the thermal atomic layer deposition of RhSi on itself. The slab was cut from the crystal at rev-vdW-DF2's lattice (a = 5.570, b = 3.107, c = 6.393 Å), and is 7.0 Å thick, with its lowest 50% of atoms held and Si outermost. In rev-vdW-DF2 it had the lowest surface energy of 38 endings of 9 low-index faces that aren't polar, each in its smallest cell, at chemical potentials midway between those of the film's equilibria with its two neighbouring solids. In rev-vdW-DF2's tests of this slab with Cl, CO and an adatom, a finer k-mesh than the energies' moved an energy of adsorption by up to 0.02 eV (1.2%), and more held layers by 0.05 eV (3.8%), where the percentages are of those energies' mean size. The film is taken to be this form of the crystal, though it may grow in another, or be amorphous.", "method": "Plane-wave PAW DFT in our DFT code. rev-vdW-DF2 made the structures and vibrations, from starts that learned potentials proposed, and r²SCAN+rVV10, optB88-vdW and RPBE are single points on those structures. optB88-vdW is close kin to rev-vdW-DF2, so their agreement shows little, and RPBE has no dispersion, so it binds large fragments too weakly. A star marks what is adsorbed. Each fragment is alone in its cell on a clean face, where a film that grows is crowded and rough. Energies are electronic, with no zero-point energy unless they say so. The slab is Rh48Si48, with its lowest 48 atoms held, in a cell of 1.58 nm² by 22.5 Å, with a dipole correction. Its k-mesh is 2×2 shifted for structures and 2×2 shifted for energies, which are extrapolated from a Gaussian smearing of 0.2 eV. Each energy had a search for lower electronic states. rev-vdW-DF2's also tested for a magnet, and the other methods have spin only where it found one. Wavenumbers are with the slab held still, so by the reduced mass the stretch of a bond to one of its atoms is too low, by up to about half where that atom is much the lighter. Reactants and products are each at their lowest found, and apart, from runs that aren't among those timed here. Atoms count as bonded within 1.22 times the sum of their covalent radii plus 0.1 Å, and hollows of different stacking aren't told apart.", "search": "The learned potential PET-MAD began 18 scans and 40 guesses with the bonds half made, and refined the lowest, which it also tried at 24 other places. Another learned potential climbed from 32 copies of the lowest tops. DFT tried 4 of the lowest paths, and a lower one may exist. Moves between sites and conformers are taken to be faster than the step. One calculator jumped between all these structures, which is the likely cause of any warning on its trajectory's energy.", "known_errors": ["Against 15 barriers of small molecules on Ru, Rh, Ir and NiAl, derived from measurements (three are those of functionals that match molecular beams, one of them RPBE), the mean absolute error was 0.41 eV (46% of the mean size) in rev-vdW-DF2, 0.50 (55%) in r²SCAN+rVV10, 0.35 (39%) in optB88-vdW and 0.16 (18%) in RPBE. On average rev-vdW-DF2 put the 7 from the gas 0.56 eV (77%) too low, the 5 splittings on the surface 0.29 eV (31%) too low and the 3 recombinations 0.28 eV (22%) too high. In rev-vdW-DF2, 29 differences between them of over 0.2 eV (0.87 on average) were 58% off, and 86% had the right sign. So rev-vdW-DF2 missed our pass mark (0.2 eV and 25%, with differences under 50% off and 85% right in sign). RPBE met it. Trends between faces are barely tested. No measured case had a halogen, a precursor or a large ligand, or was on Mo or a silicide.", "A random 162 steps were searched again on PET-MAD alone, about three times as hard and from another seed. In rev-vdW-DF2 its top was over 0.1 eV lower (about 14% of a typical barrier) in 24, and that much higher in 11. Only 10 of the lower ones were converged saddles that lead to the products, and those were at most 0.5 eV lower.", "As a test of the program alone, VASP made r²SCAN+rVV10 single points on the same structures for 1099 steps of smaller fragments without spin. Its barriers differed from our DFT code's by a mean 0.004 eV (0.6% of their mean size), and by at most 0.03."], "outcome": "The top is a saddle that was converged on DFT's forces, with a negative curvature along its mode. DFT relaxations from its two sides gave the structures before and after it. Those could stop at 0.05 eV/Å, so either may be a shelf and no true minimum.", "top_above_the_reactants_eV": {"rev-vdW-DF2": 1.38, "r²SCAN+rVV10": 1.58, "optB88-vdW": 1.45, "RPBE": 1.48, "range": "0.20 eV, 14% of their mean size (0.20 eV without RPBE)"}, "reaction_energy_eV": {"rev-vdW-DF2": 0.97, "r²SCAN+rVV10": 1.11, "optB88-vdW": 1.0, "RPBE": 1.05, "range": "0.14 eV, 14% of their mean size (0.14 eV without RPBE)", "signs": "agree"}, "rates": {"about": "By transition-state theory, at kT/h over the highest in free energy of the top and the two sides, with no tunnelling, diffusion or count of equivalent paths. Where two fragments meet, a constant is per site, and is to be multiplied by both coverages. The adsorbate's atoms vibrate harmonically on a rigid slab, with imaginary modes and those under 50 cm⁻¹ raised to that, which understates the entropy of what is loosely bound.", "°C": [200, 300, 400], "forward": {"rev-vdW-DF2_zero_point_change_to_the_top_eV": -0.11, "rev-vdW-DF2_prefactor_over_the_top_at_300_°C_per_s": "7.4e+12", "log10_rate_constant_per_s": {"rev-vdW-DF2": [-0.7, 1.7, 3.4], "r²SCAN+rVV10": [-2.8, 0.0, 1.9], "optB88-vdW": [-1.5, 1.1, 2.9], "RPBE": [-1.8, 0.8, 2.7], "range": [2.1, 1.7, 1.5], "range_without_RPBE": [2.1, 1.7, 1.5]}}, "backward": {"rev-vdW-DF2_zero_point_change_to_the_top_eV": -0.07, "rev-vdW-DF2_prefactor_over_the_top_at_300_°C_per_s": "9.3e+11", "log10_rate_constant_per_s": {"rev-vdW-DF2": [8.3, 9.0, 9.4], "r²SCAN+rVV10": [7.8, 8.5, 9.0], "optB88-vdW": [7.9, 8.6, 9.1], "RPBE": [8.2, 8.8, 9.3], "range": [0.5, 0.5, 0.4], "range_without_RPBE": [0.5, 0.5, 0.4]}}}, "in_rev-vdW-DF2": {"apart": {"SiCl*": "Si to 3 Rh and 2 Si", "H*": "H to 1 Si", "HCl*": "no bond to the slab", "Si*": "Si to 4 Rh and 2 Si"}, "along_the_path": {"before": {"eV_against_the_top_on_the_structures_mesh": -0.9, "parting_Si1–Cl2_Å": 2.1, "forming_Cl2–H3_Å": 3.26, "bonded": "Si to 4 Rh and 2 Si; H to 1 Rh"}, "top": {"eV_against_the_top_on_the_structures_mesh": 0.0, "parting_Si1–Cl2_Å": 2.66, "forming_Cl2–H3_Å": 1.58, "bonded": "Si to 3 Rh and 2 Si; H to 1 Rh"}, "after": {"eV_against_the_top_on_the_structures_mesh": -0.31, "parting_Si1–Cl2_Å": 4.07, "forming_Cl2–H3_Å": 1.31, "bonded": "Si to 4 Rh and 2 Si"}}, "at_the_top": {"bonds_to_the_slab_Å": {"Si1–Si(s)": [2.43, 2.52], "Si1–Rh(s)": [2.54, 2.54, 2.68], "H3–Rh(s)": [1.87]}, "own_bonds_Å": {"Si1–Cl2": 2.66, "Cl2–H3": 1.58}, "bader_charge_e": 0.19, "bader_charges_e": {"Si1": 0.47, "Cl2": -0.46, "H3": 0.18}, "work_function_eV": {"clean": 4.84, "with_it": 5.09}, "d_band_centre_of_the_bonded_atoms_when_clean_eV": -2.06, "largest_move_of_a_slab_atom_Å": 0.33, "wavenumbers_cm-1": "549i 33 90 159 202 262 380 598 765", "structure_Å": "Si1 0.00 0.00 0.98; Cl2 0.05 -1.86 2.88; H3 0.27 -2.27 1.37; Si(s) -0.06 0.20 -1.53; Rh(s) 0.58 -2.01 -0.46; Rh(s) -2.00 -0.99 -0.50; Rh(s) 2.10 0.52 -0.37; Si(s) -1.86 1.35 0.18"}}, "run_times": ["a search for a fragment's poses with the learned potential PET-MAD (98 atoms): 174 s on 16 vCPUs (AMD EPYC).", "a search for a step's saddles with the learned potential PET-MAD (99 atoms): 2,051 s on 16 vCPUs (AMD EPYC).", "rev-vdW-DF2 search for a saddle and its ends in our DFT code, with the learned potential PET-MAD choosing the steps, 2 runs (99 atoms): 787 to 943 s each on 16 vCPUs (AMD EPYC).", "rev-vdW-DF2 relaxation of a slab in our DFT code (96 atoms): 34 s on 16 vCPUs (AMD EPYC).", "rev-vdW-DF2 single point on a slab in our DFT code, with a search for lower electronic states, 3 runs (96 to 99 atoms): 20 to 905 s each on 16 vCPUs (AMD EPYC, Intel Xeon).", "r²SCAN+rVV10 single point on a slab in our DFT code, with a search for lower electronic states, 2 runs (96 to 99 atoms): 98 to 145 s each on 16 vCPUs (AMD EPYC).", "optB88-vdW single point on a slab in our DFT code, with a search for lower electronic states, 2 runs (96 to 99 atoms): 30 to 34 s each on 16 vCPUs (AMD EPYC).", "RPBE single point on a slab in our DFT code, with a search for lower electronic states, 2 runs (96 to 99 atoms): 19 to 23 s each on 16 vCPUs (AMD EPYC).", "searches for saddles and their ends with a learned potential, and not DFT (99 atoms): 6 s on one shared H100.", "rev-vdW-DF2 force constants of an adsorbate by finite differences in our DFT code (99 atoms): 257 s on 16 vCPUs (AMD EPYC)."]}